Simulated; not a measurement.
{"formula": "Li2FeCr(PO4)2", "space_group": "P2_1/m", "property": "relaxed structure and formation energy", "method": {"name": "r²SCAN+U (U = 2.5 eV on Fe and 1 eV on Cr)", "program": "dft", "known_error": "On oxides and halides with a U in our tests, it missed measured formation enthalpies by 0.03 eV per atom and volumes by 1% on average. Its competing phases and elements may have used any of our builds. Put on one zero, their energies agreed within 0.13 meV per atom in nine of ten, but about one magnetic run in fifty ended in another state."}, "notes": ["A learned potential took the relaxation's first steps, and DFT finished it. No distortion of lower symmetry was looked for, except any that an order of spins or orbitals brings, so the crystal may be unstable against one.", "The hull is built from a list of measured and predicted phases of these elements, in the same method. Most of those were relaxed by a learned potential and then loosely by DFT, which in a few left the potential's cell as it was.", "The energies of the metals with a U, and of O₂, F₂ and Cl₂, each have a shift that is fitted to measured formation enthalpies.", "A label such as Li1 counts that element's sites, in the structure's order.", "The formation energy is relative to bcc Li, Fe's fitted energy, Cr's fitted energy, black P (measured enthalpies usually start from red P or else from white P, which lies higher) and O₂'s fitted energy.", "The relaxed crystal is itself among the listed phases, one from the Materials Project.", "In our tests on oxides, the gap in r²SCAN with a U missed measured ones by 0.5 eV on average, and was about as often too wide as too narrow.", "r²SCAN+U can choose the wrong magnetic order, or give one to a crystal that really has none."], "caution": "Some of these results are doubtful; see the notes after them.", "values": {"formation_energy_eV_per_atom": -2.373, "energy_above_hull_meV_per_atom": 43, "band_gap_eV": 1.7, "gap_is_direct": true, "least_direct_gap_eV": 1.7, "density_g_per_cm3": 3.5, "volume_Å3_per_atom": 10.56, "magnetic_order": "antiferromagnetic", "kind_of_order_is_decided_in_this_method": true, "net_moment_μB_per_formula_unit": 0.0, "dimensions_of_bonding": 3, "is_polar": false, "nearest_neighbours_Å": {"P–O": 1.51, "Li–O": 2.02, "Fe–O": 2.07, "Cr–O": 2.09}, "neighbours": {"Li1": "6 O (2 at 2.02, 2 at 2.22 and 2 at 2.24 Å) [LiO₆ octahedron, uneven bonds, angles 71 to 109°]", "Li2": "6 O (2 at 2.04, 2 at 2.07 and 2 at 2.26 Å) [LiO₆ octahedron, uneven bonds, angles 71 to 109°]", "Fe": "6 O at 2.07 to 2.25 Å [FeO₆ octahedron, angles 67 to 114°]", "Cr": "6 O at 2.09 to 2.47 Å [CrO₆ octahedron, uneven bonds, angles 70 to 109°]", "P1 and P2": "4 O at 1.51 to 1.57 Å", "O1 and O3": "1 P at 1.51 to 1.53 Å, 2 Li at 2.02 to 2.07 Å and 1 Cr at 2.30 to 2.47 Å", "O2 and O4": "1 P at 1.53 to 1.54 Å, 1 Fe at 2.15 to 2.19 Å and 2 Li at 2.04 to 2.22 Å", "O5 and O6": "1 P at 1.57 Å, 1 Fe at 2.07 to 2.25 Å, 1 Cr at 2.09 to 2.11 Å and 1 Li at 2.24 to 2.26 Å"}, "shortest_distances_of_other_pairs_Å": {"Cr–P": 2.73, "Li–Li": 2.94, "Li–Cr": 3.28, "Li–Fe": 3.33, "Fe–Cr": 3.71}, "lowest_mixture_of_other_formulas": [{"formula": "Li3Cr2(PO4)3", "space_group": "R-3", "share_of_atoms": 0.714, "formation_energy_eV_per_atom": -2.554, "structure_is_from": "the Materials Project"}, {"formula": "LiFePO4", "space_group": "Pnma", "share_of_atoms": 0.25, "formation_energy_eV_per_atom": -2.363, "structure_is_from": "the Materials Project"}, {"formula": "Fe", "share_of_atoms": 0.036}], "energy_above_that_mixture_meV_per_atom": 43}, "structure": {"cell": {"a": 4.71, "b": 5.876, "c": 10.687, "beta": 91.84}, "sites": [["Li", "2a", 0, 0, 0], ["Li", "2d", 0.5, 0, 0.5], ["Fe", "2e", 0.014, 0.25, 0.7204], ["Cr", "2e", 0.5161, 0.25, 0.2255], ["P", "2e", 0.5844, 0.25, 0.9005], ["P", "2e", 0.9232, 0.25, 0.4132], ["O", "2e", 0.2429, 0.25, 0.4194], ["O", "2e", 0.2602, 0.25, 0.8974], ["O", "2e", 0.7188, 0.25, 0.0329], ["O", "2e", 0.7878, 0.25, 0.5422], ["O", "4f", 0.2106, 0.5452, 0.6626], ["O", "4f", 0.2887, 0.54, 0.1688]], "relaxed_in": "r²SCAN+U (U = 2.5 eV on Fe and 1 eV on Cr)", "before_relaxation": {"source": "a calculated one from the Materials Project", "space_group": "P2_1/m", "cell": {"a": 4.779, "b": 5.978, "c": 10.769, "beta": 91.83}, "sites": [["Li", "2a", 0, 0, 0], ["Li", "2d", 0.5, 0, 0.5], ["Fe", "2e", 0.0184, 0.25, 0.7204], ["Cr", "2e", 0.5073, 0.25, 0.2246], ["P", "2e", 0.5895, 0.25, 0.9014], ["P", "2e", 0.9208, 0.25, 0.4123], ["O", "2e", 0.2391, 0.25, 0.4164], ["O", "2e", 0.2673, 0.25, 0.8965], ["O", "2e", 0.7196, 0.25, 0.0348], ["O", "2e", 0.7901, 0.25, 0.5424], ["O", "4f", 0.2139, 0.546, 0.6625], ["O", "4f", 0.2816, 0.5417, 0.1672]]}}, "notes_on_the_results": {"notes": ["Through its 6 O, Li1 shares edges with 2 Li, 2 Fe and 2 P, and corners with 4 Cr and 2 P. Through its 6 O, Li2 shares edges with 2 Li, 2 Cr and 2 P, and corners with 4 Fe and 2 P. Through its 6 O, Fe shares edges with 2 Li and 1 P, and corners with 4 Li, 4 Cr and 4 P. Through its 6 O, Cr shares edges with 2 Li and 1 P, and corners with 4 Li, 4 Fe and 4 P. Through its 4 O, P1 shares edges with 2 Li and 1 Fe, and corners with 2 Li, 1 Fe and 3 Cr. Through its 4 O, P2 shares edges with 2 Li and 1 Cr, and corners with 2 Li, 3 Fe and 1 Cr.", "Another structure of this formula, one from the Materials Project in space group P-1, is level with the crystal, and has nearly the same volume.", "The lowest calculated mixture of competing phases rests on the fitted energy of Fe, with which that metal's compounds are usually off by 0.1 eV for each of its atoms, and seldom by over 0.3. Alloys and other metal-rich compounds of Fe are left out in r²SCAN+U, and one of them might lower the mixture.", "Occupations of the d shells' natural orbitals, out of 1 for each spin, with U = 1 eV on Cr and 2.5 eV on Fe: Fe, majority 1.00 × 3, 0.99 × 2 and minority 0.99, 0.09 × 2, 0.04, 0.03; Cr, majority 0.99 × 3, 0.97, 0.19 and minority 0.14, 0.08, 0.05, 0.03 × 2.", "The electrons with a U may settle in several states, and this is the lowest that a search found in this cell.", "The band gap is direct, at the zone-boundary point k = (0, 0.5, 0.5). The conduction bands are as low at a point near k = (0.25, 0.5, 0.39), to within 0.01 eV. Here k is in the reciprocal axes of the conventional cell."]}, "run_times": {"relaxation_and_ground_state": ["The learned potential PET-OMat, first guess at the structure, which DFT may not use (28 atoms): 12 s on 4 vCPUs (AMD EPYC).", "r²SCAN+U single point, 36 runs (spin-polarised): from 10 s (28 atoms, 36 k-points, light settings) to 74 s (28 atoms, 140 k-points) on 16 vCPUs, summing to 11 min.", "r²SCAN+U single point, 2 runs (28 atoms, 16 k-points, spin-polarised, light settings): 24 to 31 s each on 4 vCPUs (Intel Xeon).", "r²SCAN+U search for the lowest filling of the orbitals, 2 runs (28 atoms, spin-polarised, light settings): 17 s (8 k-points) and 3.0 min (12 k-points) on 4 vCPUs (AMD EPYC).", "r²SCAN+U relaxation (28 atoms, 36 k-points, spin-polarised, 7 steps): 20 s on 16 vCPUs (Intel Xeon).", "r²SCAN+U single point with band energies, 2 runs (28 atoms, 140 k-points, spin-polarised): 65 s (bands at 26 k-points) and 79 s (bands at 95 k-points) on 16 vCPUs (Intel Xeon).", "Together these used 3.9 vCPU-hours."]}}